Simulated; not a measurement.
{"material": "amorphous SiO₂/largely crystalline HfO₂ with an oxide layer of 50% Gd and 50% Nb", "family": "dipole layers between amorphous silica and largely crystalline hafnia", "design": {"dopant": "Nb", "codopant": "Gd", "share": 50}, "added_cations_1e14_per_cm2": {"Gd": 3.63, "Nb": 3.63}, "method": "Learned potentials made this structure. NEP89 quenched the two films, and PET-MAD relaxed them, and then, with every mass set to 25 u, melted the middle of the stack at 5000 K, held it at 3200 K for 4.5 ps, cooled it to 1400 K in 9 ps and then to 100 K, and relaxed it. r²SCAN in VASP at 420 eV (PAW, Γ point, dipole correction) then relaxed it for up to 12 steps, towards 0.12 eV/Å. Atoms tagged 0 stayed where the potentials put them, and those tagged 2 moved as one body. A threshold shift is the vacuum step of a blank, which is the same stack with a layer of HfO₂, less this stack's. The learned potential is poor for open 4f shells, so it melted Y in place of Gd, and only the DFT relaxation tells the two apart. There Gd is trivalent, with its 4f electrons held in the core, so their levels are left out of the gap. Our DFT code has no PAW file of Eu, Gd or Yb with 4f in the core, so VASP calculated these cells. The undoped ones are our DFT code's.", "check_against_measurements": {"summary": "This method missed its check against measured shifts twice. At first, against the stack with no layer, only three of La, Al, Y, Mg and Sc had the right sign, where four were asked. The blank was brought in after that, and Ti, Ta, Sr and three lanthanides were tried, the last with Y standing in for them in the melt. Differences between layers were then 0.32 V off (root mean square), where 0.25 was allowed and predicting no change gives 0.44. Against the blank, ten of the 11 shifts were too negative, and two of the three measured as positive weren't reproduced. The most negative shift was about twice the largest reported for it, and for the four new elements with negative measured shifts, differences were no better than predicting none. So the check supports a large change's direction, and not its size. Most measured doses are unknown, and two values are inferred from abstracts. The other elements, and the gap, thickness and energy, are unchecked.", "properties": {"threshold shift": {"bar": "missed, with differences between layers 0.32 V off, where 0.25 was allowed and predicting no change gives 0.44, and two of three measured positive shifts not reproduced", "least_change_taken_as_resolved": "0.75 V"}}}, "limits": "There is no silicon channel, gate metal or fixed charge, and the layer was put at the interface by hand. The potentials have no explicit long-range electrostatics. PET-MAD's energies favour large dipoles more than r²SCAN's do, so it probably exaggerates differences between layers. The slab's free faces can set its gap. The melt's height is fixed by an assumed volume for each oxide, which the added thickness mostly repeats.", "zero_of_the_shifts": "The blank only adds HfO₂ to HfO₂, which should shift nothing, yet its vacuum step lies 0.26 ± 0.05 V from that of the stack with no layer, for an unknown cause. So the zero of these shifts is unsure by about that much, and those from the blank were mostly more negative than the measured ones. This layer's mean shift is negative from the blank and positive from the stack with no layer, so the calculation doesn't show which way it moves a threshold.", "cells": 127, "threshold_shift_V": {"mean": -0.213, "standard_error": 0.074}, "added_thickness_angstrom": {"mean": 3.031, "standard_error": 0.023}, "slab_gap_r2SCAN_plus_HSE06_opening_eV": {"mean": 4.031, "standard_error": 0.048}, "energy_per_cation_from_crystalline_oxide_eV": {"mean": -0.176, "standard_error": 0.03}, "single_cells_shifts_V": [-1.11, -1.52, -0.26, 0.02, -0.52, 0.7, -0.34, 0.75, -1.39, -1.38, -0.19, 0.15, -0.4, 0.39, -2.08, 0.63, 0.23, -0.37, 0.3, -1.41, -0.29, -0.86, -0.91, 0.27, 0.33, 0.38, -0.25, -0.48, -1.06, -1.15, -1.52, -1.11, 0.63, 1.75, -2.17, -0.13, -0.07, 0.15, -0.36, -0.61, -1.12, -0.24, -0.0, -2.43, 1.07, 0.69, -0.26, -0.56, -0.59, -0.08, 0.27, 0.21, -0.16, 0.91, -0.56, -1.22, 0.31, -0.09, -0.55, -0.78, 0.72, -2.22, 1.11, -0.33, 0.62, 0.21, -2.01, -1.15, -0.88, -0.43, 1.09, 0.01, 2.02, 0.03, 0.21, -0.78, -0.38, -0.55, 0.57, 1.42, -0.38, -0.32, -0.17, 1.63, -0.44, -0.71, -0.75, 0.37, -0.39, -0.34, -0.84, 0.95, 0.96, -0.25, -0.24, 0.2, 1.41, 0.39, -0.17, -0.16, -0.19, -0.72, 0.65, 1.36, -1.3, 0.55, -0.06, -1.3, -0.13, 0.22, -0.28, -0.51, -0.82, -1.04, -0.52, -0.88, 0.39, -0.67, 0.36, -0.76, -0.14, 0.74, -1.83, 0.37, 0.06, 0.29, -0.5], "report": "Means over 127 cells, each ± its standard error. Learned potentials melted, quenched and relaxed them, and r²SCAN relaxed their middles further.\nLeft out: 1 because the gap was under 0.2 eV.\nThreshold shift from the blank: −0.21 ± 0.07 V. Single cells scatter by 0.84 V, with quartiles of −0.72, −0.24 and +0.30 V.\nThat is a dipole of −0.08 ± 0.03 D for each added cation, counted positive where the hafnia's side is positive.\nFrom the stack with no layer, the shift would be +0.05 ± 0.08 V. The check against measurements didn't settle which zero is better.\nFormal ionic charges on the same atoms, with no electronic screening, would give +0.05 ± 0.34 V from the blank.\nMeasured with Gd alone, in other stacks: about −0.35 V from a cap of unknown dose, though +0.11 V without the gate's silicon overlayer (Caraveo-Frescas et al., Applied Physics Letters, 2012).\nNo measured shift was compared for Nb.\nGd: effective coordination number 5.3, with Gd–O bonds of 2.29 Å. Of its oxygens, 36% also bind Si and 50% Hf. Its depths have a standard deviation of 1.9 Å.\nNb: effective coordination number 4.7, with Nb–O bonds of 1.94 Å. Of its oxygens, 22% also bind Si and 55% Hf. Its depths have a standard deviation of 1.8 Å.\nAgainst the stack with no layer, Si–O–Si bridges change by −1.1 ± 0.2 a cell, and oxygens on just one Si by +2.3 ± 0.4. Against the blank, whose HfO₂ itself opens about two bridges, they change by +0.9 ± 0.2 and −1.8 ± 0.4.\nThickness added to the stack with no layer: +3.03 ± 0.02 Å. The melt was held 2.99 Å taller, by an assumed 41.2 Å³ for each added cation with its oxygen, so this thickness mostly repeats an input.\nGap of the whole slab: 4.03 ± 0.05 eV, against 5.09 in the blank. It is r²SCAN's mean of 2.98 eV, plus the 1.05 eV that HSE06 adds in 4 of the cells.\nIn r²SCAN the highest filled state lies 94% on O, with 32% in the two unmelted outer layers. In r²SCAN the lowest empty state lies 78% on Nb, 15% on O, 5% on Hf, with 1% in the two unmelted outer layers. A state's shares are of its weight inside VASP's PAW spheres, and another division would give other shares.\nEnergy to take in a cation from Gd₂O₃ (space group 206, relaxed in r²SCAN in VASP) and Nb₂O₅ (space group 15, relaxed in r²SCAN in VASP): −0.18 ± 0.03 eV. It includes what the fast quench leaves in the glass.\nThe learned potential is poor for open 4f shells, so it melted Y in place of Gd, and only the DFT relaxation tells the two apart. The undoped ones are our DFT code's.\nr²SCAN's root mean square force on the melted atoms was 0.42 eV/Å before it relaxed them. The largest force left in a cell has a median of 0.17 eV/Å, and is at most 1.20.", "run_times": ["melt and quench of 2 cells with the learned potential PET-MAD, 64 runs (168 atoms): 2,176 to 6,065 s each on 4 vCPUs (AMD EPYC, Intel Xeon).", "r²SCAN relaxation in VASP, 128 runs (168 atoms): 936 to 8,833 s each on 16 vCPUs (AMD EPYC, Intel Xeon).", "HSE06 single point in VASP, 4 runs (168 atoms): 1,689 to 2,091 s each on 16 vCPUs (AMD EPYC)."]}